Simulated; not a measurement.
{"formula": "Ti2TaB6", "space_group": "P6/mmm", "property": "optical response and colour of a metal", "method": {"name": "r²SCAN", "program": "dft", "known_error": "In our tests on 21 metals, its reflectance near 633 nm missed the measured one by 4 percentage points in the median, but by 19 to 28 in copper, TiN and AuAl₂, and in an earlier test by 38 in VN."}, "notes": ["The spectrum is that of independent particles, without local fields or spin–orbit coupling. The free electrons' damping isn't calculated, but taken as 0.1 eV. The transitions between bands are smeared by 0.1 eV, and their lifetimes, which would smooth peaks and dips, are left out.", "A reflectance is a flat surface's at normal incidence, and the colour is that of its mirror reflection in daylight. They and ε are means over polarisations. The film is free-standing and has that mean ε, and the sunlight is AM1.5G. The sphere is far smaller than the wavelength, and a value for a range is a mean over photon energy.", "The lowest plasmon is taken as the first energy at which ε₁ rises through zero with an ε₂ under 2, or under 5 if that zero is sharp. The strongest peak of energy loss can lie far higher. Over 8 eV ε₁ often grazes zero, so the plasmon can be many eV wide, and another zero could have counted. Its energy hasn't been tested against measurement."], "structure": {"cell": {"a": 5.281, "c": 3.247}, "sites": [["Ti", "2c", "1/3", "2/3", 0], ["Ta", "1a", 0, 0, 0], ["B", "6k", 0.3356, 0, 0.5]], "relaxed_in": "r²SCAN", "starting_structure": "a calculated one from the Alexandria database"}, "values": {"unscreened_plasma_energy_of_free_electrons_eV": 6.41, "least_unscreened_plasma_energy_over_polarisations_eV": 6.36, "polarisation_of_plasmon_and_onset": "none, as they are those of the mean ε", "lowest_plasmon_eV": 23.61, "interband_onset_eV": null, "reflectance_percent": {"450 nm": 49, "550 nm": 52, "633 nm": 53, "650 nm": 53}, "permittivity_at_633_nm": {"ε1": 0.42, "ε2": 19}, "interband_ε2": {"0.5 eV": 13, "0.75 eV": 20, "1 eV": 22, "1.25 eV": 20, "1.5 eV": 19, "2 eV": 18, "3 eV": 14, "5 eV": 8.9}, "colour_CIELAB": {"L*": 77, "a*": -1, "b*": 2, "C*": 3}, "sunlight_absorbed_by_an_opaque_piece_percent": 40, "daylight_through_a_10_nm_film_percent": 24, "width_of_hyperbolic_range_eV": 0.0, "absorption_of_a_small_sphere_in_water_um2_per_um3": {"400 to 700 nm": 15, "700 to 1350 nm": 6.3}, "mean_interband_ε2_from_800_to_2500_nm": 19}, "ground_state": {"method": "r²SCAN", "program": "dft", "energy_above_hull_meV_per_atom": 0, "magnetic_order": "none"}, "notes_on_the_results": {"notes": ["The free electrons' plasma energy is 6.41 eV (6.4 across c and 6.5 along c). The mean ε₁ first rises through zero at 1.88 eV, but with an ε₂ of 19 that is too damped to count as a plasmon. The lowest zero that is sharp, or has little loss, is the plasmon at 23.61 eV.", "Up to 8 eV, the mean ε₂ of the transitions between bands has a local peak of 22 at 1.0 eV. It is already over 1 at 0.3 eV, the lowest energy that is looked at, so no onset is given. A clear window, in which it stays under 1 just above the plasmon, is looked for only where the plasmon lies under 5 eV.", "At 633 nm, by axis, ε is −0.53 + 18i across c and 2.3 + 20i along c.", "The absorption of a small sphere of it in water has no strong, clear peak between 0.5 and 5 eV, but rises to 47 μm² per μm³ by 5 eV. The sphere's plasmon needs ε₁ near −3.5 and a small ε₂.", "From 5.33 eV to 6.97 eV, ε₁ is negative for one polarisation and positive for another, and that is the widest of several such stretches. But to count as hyperbolic it has to be larger in size than ε₂ in both, and no such range is 0.05 eV wide. Within that stretch it comes nearest at 5.61 eV, where ε is 1.8 + 7.5i across c and −2.6 + 11i along c."]}, "run_times": {"this_property": ["r²SCAN single point with independent-particle optics (9 atoms, 832 k-points, 44 empty bands, k·p interpolation between the k-points): 9.9 min on 4 vCPUs (AMD EPYC)."]}}